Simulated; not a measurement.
{"formula": "NiMoO4", "space_group": "P2/c", "property": "dielectric response", "method": {"name": "PBEsol+U (U = 4.38 eV on Mo and 6.2 eV on Ni) perturbation theory, at 0 K, in its magnetic order", "program": "dft", "known_error": "In our tests of PBEsol on magnetic insulators, nearly all with a U, the electronic permittivity was typically 17% above the measured one (17 crystals, whose mean errors ran from 5 to 40%), and the static one typically 15% off, mostly too high, and at worst by about 43% (19, many measured at room temperature)."}, "notes": ["The indices and the reflectance, at normal incidence, hold well below the gap and above the vibrations, and the polarisability is by Clausius and Mossotti's relation. A single permittivity is a mean over directions, and the single index and the reflectance follow from the mean electronic permittivity. The principal indices are listed lowest first, and the birefringence is their spread.", "Tensors have x along a and y in the plane of a and b, and a Born tensor is that of the atom at its site's listed position, with a row for each direction of the field. An element's sites are numbered in the structure's order.", "The listed frequencies are harmonic, at Γ and transverse, with each degenerate set given once. Stability away from Γ wasn't calculated.", "The remaining notes are on the crystal's structure and ground state.", "In our tests on oxides of divalent Mn or Ni, the gap in r²SCAN with a U was mostly too narrow, by up to 1.8 eV.", "r²SCAN+U can choose the wrong magnetic order, or give one to a crystal that really has none."], "caution": "Some of these results are doubtful; see the notes after them.", "values": {"static_permittivity": 17.2, "electronic_permittivity": 6.3, "ionic_permittivity": 10.9, "refractive_index": 2.51, "principal_refractive_indices": [2.419, 2.465, 2.637], "birefringence": 0.218, "reflectance_below_the_gap": 0.185, "electronic_polarisability_Å3_per_formula_unit": 9.69, "static_permittivity_tensor": [[14.1, 0, -0.5], [0, 13.4, 0], [-0.5, 0, 24.0]], "electronic_permittivity_tensor": [[6.09, 0, -0.11], [0, 5.85, 0], [-0.11, 0, 6.94]], "born_charges_e": [{"site": "Ni", "mean": 2.7, "tensor": [[3.23, 0, -0.03], [0, 2.51, 0], [0.01, 0, 2.37]]}, {"site": "Mo", "mean": 6.46, "tensor": [[5.28, 0, -0.27], [0, 6.03, 0], [-0.18, 0, 8.07]]}, {"site": "O1", "mean": -2.21, "tensor": [[-2.48, -1.4, 0.95], [-1.46, -2.32, 0.72], [1.0, 0.51, -1.82]]}, {"site": "O2", "mean": -2.37, "tensor": [[-1.77, -0.38, -0.8], [-0.34, -1.94, 0.74], [-0.92, 1.01, -3.4]]}], "infrared_active_frequencies_cm-1": [189, 225, 233, 252, 272, 313, 318, 344, 423, 436, 497, 552, 646, 728, 814], "permittivity_that_each_adds": [0.33, 0.95, 0.44, 2.89, 0.82, 0.83, 0.31, 0.65, 0.21, 0.17, 0.3, 1.55, 0.52, 0.81, 0.1], "other_optical_frequencies_cm-1": [110, 169, 184, 203, 213, 235, 293, 307, 329, 357, 382, 397, 488, 522, 641, 680, 753, 858], "highest_polar_longitudinal_frequency_cm-1": 873}, "measured": ["Measured: highest zone-centre phonon 852 cm⁻¹ (polycrystal, 295 K, Raman spectroscopy)."], "structure": {"cell": {"a": 4.603, "b": 5.687, "c": 4.871, "beta": 90.78}, "sites": [["Ni", "2e", 0, 0.161, 0.25], ["Mo", "2f", 0.5, 0.6862, 0.25], ["O", "4g", 0.2425, 0.1219, 0.9055], ["O", "4g", 0.2798, 0.3922, 0.4341]], "relaxed_in": "r²SCAN+U (U = 2.4 eV on Ni and 2.7 eV on Mo)", "starting_structure": "a calculated one from the Materials Project"}, "ground_state": {"method": "r²SCAN+U", "program": "dft", "energy_above_hull_meV_per_atom": 0, "magnetic_order": "antiferromagnetic"}, "notes_on_the_results": {"notes": ["Perturbation theory here doesn't take r²SCAN+U with spin, so the crystal was relaxed again in PBEsol+U, with a U of 4.38 eV on Mo and 6.2 eV on Ni. These results are for that crystal, and the structure that is given is the one from which it began. The new cell is 0.2% smaller, and its gap on the k-mesh is 2.33 eV.", "Of the 10.9 that the ions add to the mean permittivity, 2.89 comes from the vibration at 252 cm⁻¹ (kinetic energy 61% O, 23% Ni and 17% Mo), 1.55 from that at 553 cm⁻¹ (81% O and 19% Mo) and 0.95 from that at 225 cm⁻¹ (49% Ni, 27% O and 24% Mo). The lowest vibration that adds 0.1 or more is at 189 cm⁻¹ (48% O, 36% Ni and 16% Mo), and adds 0.33. The polar vibrations' mean frequency, weighted by what each adds and taken over inverse squares, is 300 cm⁻¹.", "The lowest optical vibration's kinetic energy is 72% Mo, 15% Ni and 13% O, and the highest one's 94% O.", "The structure's symmetry forbids piezoelectricity."]}, "run_times": {"this_property": ["PBEsol+U single point (24 atoms, 36 k-points, spin-polarised): 16 s on 4 vCPUs (AMD EPYC).", "PBEsol+U single point (24 atoms, 150 k-points, spin-polarised): 14 s on 16 vCPUs (AMD EPYC).", "PBEsol+U relaxation (24 atoms, 36 k-points, spin-polarised, 7 steps): 54 s on 16 vCPUs (Intel Xeon).", "PBEsol+U single point with band energies, 3 runs (24 atoms, 150 k-points, spin-polarised): from 16 s (bands at 22 k-points) to 36 s (bands at 52 k-points) on 16 vCPUs (AMD EPYC), summing to 75 s.", "PBEsol+U DFPT Γ-point phonons, permittivity and Born charges with their ground state (24 atoms, 75 k-points, 144-point k-mesh for the field's response in a reduced basis, spin-polarised): 24 min on 16 vCPUs (AMD EPYC).", "Together these used 7.2 vCPU-hours."]}}